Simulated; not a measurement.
{"formula": "Sb2S6O21", "space_group": "P-1", "property": "point defect", "of": {"defect": "interstitial Cu"}, "method": {"name": "r²SCAN+rVV10 supercell at one k-point, searched from several starting structures in PBEsol, corrected for its size, and set against HSE06's band edges", "program": "VASP 6.6.1, with our DFT code for the band edges and the permittivity, and pydefect 0.10.1 for the correction", "known_error": "Twenty-nine levels of Ti to Cu, nearly all in tetrahedral semiconductors, were 0.2 eV from measured ones on average, but both in gaps of over 3.5 eV were 0.8 too high; formation energies were 0.5 eV off for Schottky and Frenkel pairs, nearly all in halides, and a like calculation of neutral oxygen vacancies was 0.8 eV off."}, "notes": ["Charges from +3 to −3 were calculated, in a supercell of 116 atoms whose images lie 11.1 Å apart. There, at one mean-value k-point, away from Γ, VASP relaxed 15 defect structures with PBEsol, and then, with r²SCAN+rVV10, the best at each charge that the defect held. A relaxation stops, often at its first step in the second functional, once it is predicted to gain under 4 meV more in the first or 8 meV in the second, and that gain is counted. One that runs out of steps may have up to 50 meV left. The size correction (after Kumagai and Oba) uses a static permittivity of 7 to 22 by axis.", "Each charge's spin was chosen at a k-point that splits degenerate levels, and in PBEsol unless another came close there, so a higher one may be the true one. Only its likeliest places were calculated, so a lower one may have been missed. Only the nearest neighbours are listed, so longer bonds may be left out.", "The remaining notes are on the crystal's structure and ground state.", "The gap in r²SCAN+rVV10 is typically 20 to 30% too narrow, by our tests.", "With spin–orbit coupling a gap in r²SCAN+rVV10 is usually too narrow, so it needn't be nearer the real one than the gap without."], "caution": "Some of these results are doubtful; see the notes after them.", "values": {"stable_charges": null, "transition_levels": null, "formation_energy_with_fermi_level_at_valence_band_top_eV": null, "formation_energy_with_fermi_level_in_mid_gap_eV": null}, "structure": {"cell": {"a": 6.625, "b": 9.602, "c": 12.172, "alpha": 87.78, "beta": 83.79, "gamma": 83.77}, "sites": [["Sb", "2i", 0.211, 0.4079, 0.2856], ["Sb", "2i", 0.2356, 0.0819, 0.7436], ["S", "2i", 0.0878, 0.3231, 0.9243], ["S", "2i", 0.1097, 0.7005, 0.4563], ["S", "2i", 0.2863, 0.0247, 0.2078], ["S", "2i", 0.3464, 0.4357, 0.7556], ["S", "2i", 0.4301, 0.8091, 0.9096], ["S", "2i", 0.4722, 0.7721, 0.5469], ["O", "2i", 0.0026, 0.2937, 0.4357], ["O", "2i", 0.0548, 0.3405, 0.0404], ["O", "2i", 0.0667, 0.6255, 0.1454], ["O", "2i", 0.0818, 0.8239, 0.3876], ["O", "2i", 0.0891, 0.5694, 0.4009], ["O", "2i", 0.1129, 0.9655, 0.176], ["O", "2i", 0.1753, 0.1752, 0.8983], ["O", "2i", 0.2331, 0.5619, 0.7216], ["O", "2i", 0.2485, 0.1334, 0.2879], ["O", "2i", 0.272, 0.8993, 0.8556], ["O", "2i", 0.287, 0.4109, 0.8865], ["O", "2i", 0.299, 0.311, 0.7024], ["O", "2i", 0.3269, 0.8427, 0.6272], ["O", "2i", 0.3511, 0.6753, 0.4738], ["O", "2i", 0.3797, 0.7828, 0.0238], ["O", "2i", 0.3799, 0.092, 0.0929], ["O", "2i", 0.4093, 0.1442, 0.5287], ["O", "2i", 0.4009, 0.3499, 0.4057], ["O", "2i", 0.4305, 0.562, 0.2495], ["O", "2i", 0.448, 0.9139, 0.2375], ["O", "2i", 0.4889, 0.311, 0.1562]], "relaxed_in": "r²SCAN+rVV10", "starting_structure": "a measured one from the Crystallography Open Database"}, "ground_state": {"method": "r²SCAN+rVV10", "program": "our DFT code", "energy_above_hull_meV_per_atom": 0, "magnetic_order": "none"}, "notes_on_the_results": {"notes": ["The band edges are HSE06's, by our DFT code, 6.0 eV apart. Aligned by the mean electrostatic potential, HSE06's valence-band top lies 0.66 eV below r²SCAN+rVV10's, and its conduction-band bottom 0.37 eV above r²SCAN+rVV10's, whose gap is 4.95 eV with the supercell's settings. These values leave out spin–orbit coupling, which narrows the ground state's gap by 0.16 eV. Unless it is said below, a deep level stays put while those edges move, so its depth changes by that edge's shift.", "The defect's levels aren't settled, since at a charge of +3 a run didn't finish or didn't settle, and at a charge of −3 the whole cell rearranged. Started from the same rearrangement, the perfect supercell gains nothing that matters in PBEsol, so the rearrangement is the defect's own, and reaches too far for this cell.", "The study goes on without counting those runs of the defect, so none of the numbers below is settled. That leaves no calculated state at a charge of −3, though one there may be stable. It may lie far lower, so any formation energy below may be far too high, and any charge beyond those that were calculated is a guess. As the Fermi level rises through the gap, the defect's charge goes from +2 to +1, then −1, then −2. (+2/+1) lies 2.08 eV above the valence-band top and 3.90 eV below the conduction-band bottom. (+1/−1) lies 3.18 eV above the valence-band top and 2.79 eV below the conduction-band bottom. It takes more than one electron at once (negative U), and there the charge 0 lies 0.39 eV higher. (−1/−2) lies 4.36 eV above the valence-band top and 1.62 eV below the conduction-band bottom.", "At a charge of +1, it has 4 O at 1.98 to 2.40 Å. At a charge of +2, with one unpaired electron and 69% of the atoms' spin on one Cu, it has 4 O at 1.95 to 2.00 Å. At a charge of −1, it has 2 O at 1.93 to 2.00 Å and 1 S at 2.16 Å, and one S atom has moved 0.8 Å towards it. At a charge of −2, with one unpaired electron and 70% of the atoms' spin on one Sb and one Cu, it has 2 O at 2.02 to 2.07 Å and 1 S at 2.21 Å, and one S atom has moved 0.9 Å towards it.", "Formation energy, not settled: 2.39 eV with the Fermi level in mid-gap (−2.68 eV at the valence-band top and −1.83 eV at the conduction-band bottom), under the conditions of growth that favour the defect most, with a chemical potential, counted from the element at 0 K, of −1.38 eV for Cu, in equilibrium with solid Sb₂(SO₄)₃ from OQMD, solid SO₂ from the Materials Project and solid CuS₂O₇ (structure by analogy). Where the energy is below zero, the defect would form until it had moved the Fermi level.", "At a charge of 0 the defect can capture an electron from the conduction-band bottom, which frees 3.18 eV. Its luminescence isn't settled, since its levels aren't, so these numbers are only for information. The atoms then move, by 4.3 amu^½ Å in mass-weighted distance, and give 1.17 eV to phonons, so the emission peaks at 2.01 eV. Of that relaxation, 0.43 eV is the correction for the cell's size, mostly for the ions' polarisation beyond it. The motion and its forces are only those within the cell. By the forces that set off that motion, the phonons' mean energy is 79 meV, and so the Huang–Rhys factor is 15. That makes the band 0.72 eV wide at half its height in the cold, and 0.75 eV at 300 K. The two states' parabolas cross 0.86 eV up, which is the classical barrier to capture without light. Any error in HSE06's gap passes into these energies. This capture is at the level (0/−1), 2.79 eV above the valence-band top and 3.18 eV below the conduction-band bottom. That isn't among the levels above, since the state at a charge of 0 misses being stable by 0.39 eV where it comes nearest. In that state, with one unpaired electron and 46% of the atoms' spin on one Cu, it has 2 O at 1.87 to 1.91 Å and 1 S at 2.19 Å, and one S atom has moved 0.8 Å towards it.", "At a charge of +3 and −3 at least one starting structure didn't settle, or rearranged the whole cell, and is left out. Where Cu has a partly filled d or f shell, its levels are less sure, since r²SCAN misplaces such a shell.", "These further numbers aren't settled. A state at a charge of −3 isn't counted, since the whole cell rearranged. If it is counted, then by r²SCAN+rVV10's own states, at +3, +2, +1, 0, −1, −2 and −3, (−1/−3) lies 2.79 eV below the conduction-band bottom.", "The remaining notes are on the crystal's structure and ground state.", "The ground state's band edges weren't searched for again with spin–orbit coupling, so its gap with that may be too wide."]}, "run_times": {"this_property": ["Our DFT code, r²SCAN single point, 2 runs (58 atoms): 12 s (12 k-points) and 37 s (60 k-points) on 16 vCPUs (AMD EPYC).", "Our DFT code, r²SCAN single point with band energies, 3 runs (58 atoms): from 29 s (30 k-points, bands at 4 k-points) to 54 s (12 k-points, bands at 87 k-points) on 16 vCPUs (AMD EPYC), summing to 2.1 min.", "Our DFT code, HSE06 single point with band energies (58 atoms, 8 k-points, bands at 4 k-points): 6.4 min on 32 vCPUs (AMD EPYC).", "Our DFT code, r²SCAN DFPT Γ-point phonons, permittivity and Born charges with their ground state (58 atoms, 12 k-points, further k-points of its own for the field's response): 4.3 min on 16 vCPUs (AMD EPYC).", "pydefect, finite-size charge corrections, 21 runs: 2 to 4 s each on 4 vCPUs (AMD EPYC), summing to 57 s.", "Its runs, timed or not, include those on the perfect crystal, and any on an element, but not those behind its hull of competing phases."]}}